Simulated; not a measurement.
{"guest": "N", "face": "Rh(211)", "about": "N on the face and between the atoms under it. That bears on whether it gathers at the face of a growing film of Rh, or is buried in it. The face was cut from the crystal with a = 3.81 Å. It has (111) terraces three atoms wide, between (100) steps. In r²SCAN+rVV10 a thinner clean slab has a lower magnetic state, which isn't used.", "coverage": "4 N atoms in the cell, or 5.6 on each nm². One goes under the face while the others stay on their sites.", "method": "Plane-wave PAW DFT in VASP 6.6.1, with its usual datasets at 450 eV. rev-vdW-DF2 made the structures, from the proposals of the learned potential PET-MAD. RPBE, BEEF-vdW and r²SCAN+rVV10 are single points on those, with all lengths scaled to each one's own lattice. The face is an ideal one, in a small cell with no other defect, and energies are electronic unless they say otherwise. The slab is Rh56, 10.0 Å thick with its lowest 16 atoms held, in a cell of 0.71 nm² by 23.6 Å. Its k-mesh is 3×3 for structures and 4×4 shifted for energies, which are extrapolated from a Gaussian smearing of 0.2 eV, and have a dipole correction. The slab's runs have no spin, and each state was tested for a magnet from one start in rev-vdW-DF2. Against rev-vdW-DF2's, lengths are +1.2% in RPBE, +1.2% in BEEF-vdW, -0.3% in r²SCAN+rVV10. A depth is measured from the surface that a ball of radius 4 Å traces as it rolls over the film's nuclei. An atom is on the face where that is negative, shallow down to 2.15 Å, and deep from there to 4.3 Å.", "search": "PET-MAD relaxed 64 layers on the lone atom's sites, and DFT 3 of them. The layer is the lowest whose atoms all stay apart and on the face. The atom that goes under is PET-MAD's most weakly bound, among those whose removal moves no other by over 0.9 Å, if there are any. PET-MAD relaxed 472 starts of that atom, on the face and under it, and found 71 minima that leave the other atoms on their sites. DFT relaxed the lowest few of each zone, and also started in up to three shallow holes where PET-MAD has no minimum. A zone's state is the lowest that ended there. Any structure in which whole planes of the film had slid was set aside, even if lower, since these values are for the unfaulted film. PET-MAD then tried 96 bands between near minima, and 48 pushes of the atom. A top is the highest saddle that DFT converged on the lowest route that was found between two states, and was followed down on both sides. A route may begin at any site on the face whose depth is less than −0.8 Å, since moves along the face are taken to be easier. A lower state or route may exist, and a hop this near the face needn't have the bulk's barrier.", "known_errors": ["Our check against measurements, mostly quoted ones, had only lone atoms in pure metals, with no halogen and only two on a lattice site. It added the interstitials' zero-point energies. For the deepest H's energy against the enthalpy of solution in the bulk, in 14 cases (H), rev-vdW-DF2 was off by a mean 0.11 eV (24% of their mean size), and by 21% in the changes between them, which met our mark. The first figure is 42% in RPBE, 52% in BEEF-vdW and 23% in r²SCAN+rVV10. For the face's state against the deepest, beside the enthalpy of segregation, in 15 cases (C, S, Si and H), rev-vdW-DF2 was off by a mean 0.29 eV (23% of their mean size), and by 56% in the changes between them, which missed our mark. The first figure is 25% in RPBE, 25% in BEEF-vdW and 30% in r²SCAN+rVV10. Those on a lattice site were off by 0.70 eV (50%) and 0.75 eV (79%), against measurements that we had marked beforehand as weak.", "For the barriers against measured ones, most of which are of diffusion in the bulk and were set beside the inner hop's, in 15 cases (C, H, N and O), rev-vdW-DF2 was off by a mean 0.24 eV (18% of their mean size), and by 34% in the changes between them, which missed our mark. The first figure is 17% in RPBE, 19% in BEEF-vdW and 19% in r²SCAN+rVV10.", "In random samples, the differences between a case's states and tops moved by a mean 0.01 eV (1% of their mean size) and at most 0.10 eV, in 174 cases, with two more k-points each way in rev-vdW-DF2. Lone atoms' formation energies then moved by a mean 0.01 eV (1% of their mean size) and at most 0.14 eV, in 171 cases. The Bader charges' grid wasn't tested.", "Our DFT code, a second code with its own datasets, differed on the energies between states and tops by a mean 0.02 eV (1% of their mean size) and at most 0.14 eV, in 122 cases, and in r²SCAN+rVV10 by a mean 0.02 eV (1% of their mean size) and at most 0.15 eV, in 122 cases. It didn't repeat the formation energies.", "On lattice sites, a larger slab moved those differences in rev-vdW-DF2 by a mean 0.11 eV (13% of their mean size) and at most 0.53 eV, in 18 cases, and the formation energies by a mean 0.09 eV (5% of their mean size) and at most 0.59 eV, in 20 cases.", "Between the atoms, a larger slab moved those differences in rev-vdW-DF2 by a mean 0.08 eV (4% of their mean size) and at most 0.37 eV, in 9 cases, and the formation energies by a mean 0.05 eV (4% of their mean size) and at most 0.20 eV, in 9 cases.", "With three times the starts, on the same potential, 1 of 119 states and 1 of 15 tops were new or over 0.05 eV lower."], "states": {"on the face": {"mean_formation_energy_eV": {"from": "NH3 less 3/2 H2, in the gas", "rev-vdW-DF2": 0.45, "RPBE": 0.86, "BEEF-vdW": 0.71, "r²SCAN+rVV10": 0.54, "range": "0.41 eV, 64% of their mean size", "signs": "agree"}, "in_rev-vdW-DF2": {"depth_Å": -0.99, "height_over_the_clean_face's_outermost_atoms_Å": 0.09, "nearest_neighbours_Å": {"Rh": [2.02, 2.02, 2.07, 2.07]}, "nearest_other_guest_Å": 3.83, "bader_charge_e": -0.78, "largest_move_of_a_film_atom_Å": 0.13, "strain_energy_of_the_film_without_its_guests_on_the_structures_mesh_eV": 0.46, "wavenumbers_cm-1": "313 353 399", "it_and_its_neighbours_Å": "N 0.00 0.00 0.09; Rh -0.35 1.99 0.08; Rh -2.02 -0.05 0.08; Rh 1.35 0.62 -1.36; Rh -0.34 -1.45 -1.36; N -3.72 -0.44 0.87; N -0.32 3.73 0.87; N 3.40 4.17 0.09"}}, "shallow": {"energy_over_that_on_the_face_eV": {"rev-vdW-DF2": 0.81, "RPBE": 0.73, "BEEF-vdW": 0.62, "r²SCAN+rVV10": 0.76, "range": "0.19 eV, 26% of their mean size", "signs": "agree"}, "in_rev-vdW-DF2": {"depth_Å": 0.25, "height_over_the_clean_face's_outermost_atoms_Å": -0.55, "nearest_neighbours_Å": {"Rh": [1.86, 1.87, 1.87, 1.92]}, "nearest_other_guest_Å": 3.24, "bader_charge_e": -0.75, "largest_move_of_a_film_atom_Å": 0.51, "strain_energy_of_the_film_without_its_guests_on_the_structures_mesh_eV": 2.12, "wavenumbers_cm-1": "568 615 673", "it_and_its_neighbours_Å": "N 0.00 0.00 -0.55; Rh -1.44 1.17 -0.37; Rh 1.55 0.59 0.31; Rh -0.27 -1.64 0.31; Rh 0.58 -0.48 -2.32; N -2.04 -2.04 0.93; N 1.60 2.40 0.93; N -3.14 2.56 0.01"}}, "deep": {"energy_over_that_on_the_face_eV": {"rev-vdW-DF2": 1.64, "RPBE": 1.57, "BEEF-vdW": 1.51, "r²SCAN+rVV10": 1.72, "range": "0.21 eV, 13% of their mean size", "signs": "agree"}, "in_rev-vdW-DF2": {"depth_Å": 3.22, "height_over_the_clean_face's_outermost_atoms_Å": -3.72, "nearest_neighbours_Å": {"Rh": [1.99, 1.99, 1.99, 1.99, 2.02, 2.03]}, "nearest_other_guest_Å": 4.64, "bader_charge_e": -0.83, "largest_move_of_a_film_atom_Å": 0.23, "strain_energy_of_the_film_without_its_guests_on_the_structures_mesh_eV": 1.1, "wavenumbers_cm-1": "459 475 505", "it_and_its_neighbours_Å": "N 0.00 0.00 -3.72; Rh -1.77 -0.38 -2.90; Rh 0.01 1.80 -2.88; Rh 0.95 -0.76 -2.15; Rh -0.88 0.71 -5.37; Rh 1.80 0.34 -4.57; Rh 0.02 -1.84 -4.57; N 0.13 -0.07 0.91; N 3.47 4.06 0.90; N 0.38 -3.81 0.13"}}}, "barriers": {"rates": "By transition-state theory for one atom, at kT/h over the highest in free energy of the top and the two states, with no tunnelling or count of equivalent paths. Only that atom vibrates, harmonically and as in rev-vdW-DF2, with modes under 50 cm⁻¹ raised to that. At a top it has the two modes across its own motion.", "°C": [200, 300, 400], "from the face to the shallow state": {"route": "PET-MAD's route has 1 saddle. DFT tried the tops of 2 routes.", "inward": {"barrier_eV": {"rev-vdW-DF2": 1.04, "RPBE": 0.93, "BEEF-vdW": 0.87, "r²SCAN+rVV10": 1.03, "range": "0.17 eV, 18% of their mean size"}, "rev-vdW-DF2_zero_point_change_to_the_top_eV": 0.02, "rev-vdW-DF2_prefactor_at_300_°C_per_s": "3.5e+12", "log10_rate_constant_per_s": {"rev-vdW-DF2": [1.2, 3.2, 4.5], "RPBE": [2.4, 4.2, 5.4], "BEEF-vdW": [3.1, 4.7, 5.9], "r²SCAN+rVV10": [1.3, 3.3, 4.6], "range": [1.9, 1.5, 1.4]}}, "outward": {"barrier_eV": {"rev-vdW-DF2": 0.24, "RPBE": 0.21, "BEEF-vdW": 0.25, "r²SCAN+rVV10": 0.27, "range": "0.06 eV, 25% of their mean size"}, "rev-vdW-DF2_zero_point_change_to_the_top_eV": -0.03, "rev-vdW-DF2_prefactor_at_300_°C_per_s": "8.4e+12", "log10_rate_constant_per_s": {"rev-vdW-DF2": [10.6, 11.1, 11.4], "RPBE": [11.0, 11.3, 11.6], "BEEF-vdW": [10.5, 11.0, 11.3], "r²SCAN+rVV10": [10.3, 10.8, 11.1], "range": [0.7, 0.5, 0.5]}}, "top_in_rev-vdW-DF2": {"depth_Å": -0.44, "height_over_the_clean_face's_outermost_atoms_Å": -0.03, "nearest_neighbours_Å": {"Rh": [1.82, 1.84, 1.84]}, "nearest_other_guest_Å": 3.01, "bader_charge_e": -0.73, "largest_move_of_a_film_atom_Å": 0.53, "strain_energy_of_the_film_without_its_guests_on_the_structures_mesh_eV": 1.89, "wavenumbers_cm-1": "656 765", "it_and_its_neighbours_Å": "N 0.00 0.00 -0.03; Rh -1.38 1.13 -0.40; Rh -0.10 -1.82 0.20; Rh 1.77 0.46 0.20; N -1.90 -2.14 0.91; N 1.71 2.29 0.91; N -3.02 2.46 -0.02"}, "minima_on_its_two_sides_in_rev-vdW-DF2": {"outer": {"is": "on the face", "depth_Å": -1.3, "eV_against_the_top_on_the_structures_mesh": -0.77}, "inner": {"is": "shallow", "depth_Å": 0.25, "eV_against_the_top_on_the_structures_mesh": -0.24}}}, "from the shallow state to the deep state": {"route": "PET-MAD's route has 8 saddles, of which DFT tried the highest 3. DFT tried the tops of 3 routes.", "inward": {"no_single_barrier_or_rate": "In rev-vdW-DF2 on the structures' mesh, the route passes a minimum 0.83 eV under this state, at a depth of -1.0 Å, from which it has to climb 2.77 eV. That minimum would hold the atom, and the top's height wouldn't give the time that this way takes.", "top_over_this_state_eV": {"rev-vdW-DF2": 1.97, "RPBE": 1.86, "BEEF-vdW": 1.89, "r²SCAN+rVV10": 2.06, "range": "0.20 eV, 10% of their mean size"}}, "outward": {"no_single_barrier_or_rate": "In rev-vdW-DF2 on the structures' mesh, the route passes a minimum 1.60 eV under this state, at a depth of -1.0 Å, from which it has to climb 1.58 eV. That minimum would hold the atom, and the top's height wouldn't give the time that this way takes.", "top_over_this_state_eV": {"rev-vdW-DF2": 1.14, "RPBE": 1.02, "BEEF-vdW": 0.99, "r²SCAN+rVV10": 1.11, "range": "0.15 eV, 14% of their mean size"}}, "top_in_rev-vdW-DF2": {"depth_Å": 2.83, "height_over_the_clean_face's_outermost_atoms_Å": -3.3, "nearest_neighbours_Å": {"Rh": [1.82, 1.84, 1.87]}, "nearest_other_guest_Å": 4.27, "bader_charge_e": -0.75, "largest_move_of_a_film_atom_Å": 0.48, "strain_energy_of_the_film_without_its_guests_on_the_structures_mesh_eV": 1.86, "wavenumbers_cm-1": "629 759", "it_and_its_neighbours_Å": "N 0.00 0.00 -3.30; Rh 1.17 0.13 -1.90; Rh 0.10 -1.17 -4.73; Rh -1.77 0.46 -2.93; N 0.31 0.77 0.89; N -3.21 -3.40 0.93; N 0.48 -3.02 0.12"}, "minima_on_its_two_sides_in_rev-vdW-DF2": {"outer": {"is": "deep", "depth_Å": 2.55, "eV_against_the_top_on_the_structures_mesh": -0.96}, "inner": {"is": "deep", "depth_Å": 3.22, "eV_against_the_top_on_the_structures_mesh": -1.17}}}}, "doubts": ["Some of these results are doubtful; see the notes after them."], "notes_on_the_results": {"doubts": ["The state on the face isn't the lowest that was found. A structure with two guests bonded lies 0.13 eV lower, in rev-vdW-DF2 on the structures' mesh, and such structures weren't sought for themselves."]}, "run_times": ["rev-vdW-DF2 single points on a crystal at several volumes in VASP (1 atoms): 361 s on 16 vCPUs (AMD EPYC).", "RPBE single points on a crystal at several volumes in VASP (1 atoms): 28 s on 16 vCPUs (Intel Xeon).", "BEEF-vdW single points on a crystal at several volumes in VASP (1 atoms): 242 s on 16 vCPUs (Intel Xeon).", "r²SCAN+rVV10 single points on a crystal at several volumes in VASP (1 atoms): 82 s on 16 vCPUs (AMD EPYC).", "a search with the learned potential PET-MAD, 9 runs (56 to 60 atoms): 19 to 2,652 s each on 16 vCPUs (AMD EPYC, Intel Xeon).", "rev-vdW-DF2 relaxation of a slab in VASP, with the learned potential PET-MAD choosing the steps, 20 runs (56 to 60 atoms): 1,282 to 7,363 s each on 16 vCPUs (AMD EPYC, Intel Xeon).", "rev-vdW-DF2 single point on a slab in VASP, with Bader's charges by critic2, 8 runs (56 to 60 atoms): 809 to 1,481 s each on 16 vCPUs (AMD EPYC, Intel Xeon).", "RPBE, BEEF-vdW and r²SCAN+rVV10 single points on a slab in VASP, 6 runs (56 to 60 atoms): 3,086 to 7,596 s each on 16 vCPUs (AMD EPYC, Intel Xeon).", "rev-vdW-DF2 test for spin in VASP (56 atoms): 4,342 s on 16 vCPUs (AMD EPYC).", "rev-vdW-DF2 test for spin, force constants of a guest, and single point without it in VASP, 5 runs (60 atoms): 4,161 to 6,748 s each on 16 vCPUs (AMD EPYC, Intel Xeon).", "rev-vdW-DF2 search for a saddle in VASP, with the learned potential PET-MAD choosing the steps, 7 runs (60 atoms): 2,481 to 3,961 s each on 16 vCPUs (AMD EPYC, Intel Xeon).", "rev-vdW-DF2 relaxations from a saddle's two sides in VASP, with the learned potential PET-MAD choosing the steps, 2 runs (60 atoms): 3,940 to 4,303 s each on 16 vCPUs (AMD EPYC, Intel Xeon).", "rev-vdW-DF2 relaxation of a molecule, and its single points in four functionals, in VASP, 2 runs (2 to 4 atoms): 132 to 197 s each on 16 vCPUs (AMD EPYC, Intel Xeon)."]}